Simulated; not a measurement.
{"material": "amorphous Ti₅₆Ta₄₄ oxide", "nominal_atomic_percent": {"O": 68.94, "Ta": 13.66, "Ti": 17.39}, "how_its_cells_were_made": "The learned potential PET-MAD-S 1.6 cooled 6 melts of about 102 atoms (starting temperature 3900 to 4200 K) at 85 to 93 K/ps, with its pressure corrected to DFT's, to 45% of their starting temperature, and then to 300 K in a few ps. VASP, in r²SCAN+rVV10 without spin, then relaxed each glass's atoms and volume at 0 K. Springs kept the hot anions from pairing. So fast a quench leaves more disorder than a real glass has, and the composition may really crystallise or unmix.", "cells": 6, "density": {"method": "The volume that VASP's r²SCAN+rVV10 gave after the learned potential's quench.", "known_error": "It was 4% from the measured density (root mean square) in 45 oxide glasses and dense films.", "g_per_cm3": 5.9}, "thermal_conductivity": {"method": "Calculated by the harmonic theory of Allen and Feldman, in r²SCAN+rVV10 without spin, by our plane-wave PAW DFT code. That relaxed each cell's atoms again at its volume, to 0.003 eV/Å, and found its force constants by perturbation theory, at 500 eV and Γ. They were interpolated to 4×4×4 wavevectors, with the long-ranged forces of the Born charges. A mode's diffusivity sums its couplings to the others by the heat flux, and we gave that sum's delta function a Gaussian's standard deviation of 1.1 to 1.2 meV, which is four spacings of the lower half of the modes. The modes have Bose–Einstein statistics, and the structure is frozen at every temperature. Anharmonicity, the long free paths of sound waves, any electrons' heat and a film's interfaces are left out.", "known_error": "It usually reads low, and it failed its check on films. For about 55 bulk oxide glasses at room temperature, it gave a median 0.8 of the measured value, and 0.65 to 1.1 for eight in ten. About a quarter of those were measured as diffusivities, which we multiplied by our own heat capacities. For 19 oxide and nitride films the median was 0.8 too, but that range was 0.5 to 1.6, and it predicted the changes between one laboratory's films no better than assuming none. In–Zn and In–Ga–Zn oxides read 0.45 to 0.75, and no oxide of Hf or Zr could be checked. Other temperatures are nearly unchecked, and the cold values can be much lower still, as Si₃N₄'s was at 100 K.", "numerical_tests": "In tests on three to fourteen oxide cells each, other k-points, a higher cutoff or HSE06 moved the value at 300 K by under 2%. Twice the atoms moved Al₂O₃'s by 2%, and SiO₂'s by −1 ± 8%. VASP's force constants, with our own sum, agreed within 3% in two cells.", "cautions": ["Some of these results are doubtful; see the notes after them."], "at_300_k_w_per_m_k": 0.869, "its_standard_error_over_the_cells": 0.01, "by_cell_at_300_k_w_per_m_k": {"1": 0.862, "2": 0.932, "3": 0.86, "4": 0.883, "5": 0.829, "6": 0.849}, "thermal_diffusivity_at_300_k_mm2_per_s": 0.357, "by_temperature_w_per_m_k": {"100 K": 0.403, "150 K": 0.577, "200 K": 0.706, "250 K": 0.8, "300 K": 0.869, "400 K": 0.959, "500 K": 1.01, "600 K": 1.04}, "notes_on_the_results": {"cautions": ["In cells 4 and 6, some interpolated modes away from Γ are imaginary, and are left out.", "In cell 4, halving or doubling the Gaussian changes the value at 100 K by 10%."]}}, "minimum_thermal_conductivity": {"method": "Cahill and Pohl's formula, for comparison, with the speeds of sound from Voigt's averages of VASP's r²SCAN+rVV10 elastic constants. For those a learned potential proposed how the ions follow a strain.", "known_error": "For about 75 oxides and nitrides, the value at 300 K was a median 1.0 times the measured one, and 0.7 to 1.6 for eight in ten. Such cells' Young's moduli average about a fifth under the measured ones, so the speeds are probably a tenth low.", "longitudinal_and_transverse_speeds_km_per_s": [4.93, 2.66], "at_300_k_w_per_m_k": 0.96, "at_high_temperature_w_per_m_k": 1.1}, "thermodynamics": {"method": "Our harmonic sums over the same r²SCAN+rVV10 modes of our DFT code, at constant volume.", "known_error": "They weren't checked against measurements. They leave out anharmonicity, expansion, the glass transition and the configurational entropy.", "heat_capacity_j_per_g_k": {"100 K": 0.161, "150 K": 0.25, "200 K": 0.32, "250 K": 0.373, "300 K": 0.413, "400 K": 0.465, "500 K": 0.496, "600 K": 0.515}, "vibrational_entropy_at_300_k_j_per_k_and_mole_of_atoms": 18.5, "zero_point_energy_mev_per_atom": 73.5}, "vibrations": {"method": "Our sums over the same harmonic r²SCAN+rVV10 modes and Allen–Feldman diffusivities of our DFT code, with the cells pooled. A participation ratio is 1 where all atoms share a mode's energy equally.", "known_error": "They weren't checked against measurements. In four cells of various glasses, VASP's wavenumbers agreed within about 5 cm⁻¹ (root mean square). So small a cell describes the lowest band poorly, and overstates a localised mode's participation ratio.", "columns": ["per cent of the modes", "their mean diffusivity in mm²/s", "per cent of the conductivity at 300 K", "their mean participation ratio at Γ", "per cent of the infrared intensity at Γ, by the Born charges of every cell"], "by_wavenumber_per_cm": {"0 to 100": [8.1, 0.572, 17.7, 0.22, 0.7], "100 to 200": [15.7, 0.388, 22.4, 0.37, 4.4], "200 to 300": [17.1, 0.368, 21.5, 0.44, 13.0], "300 to 400": [14.7, 0.33, 14.9, 0.42, 16.0], "400 to 500": [13.6, 0.27, 9.7, 0.37, 18.1], "500 to 600": [10.4, 0.252, 5.9, 0.3, 18.6], "600 to 700": [8.5, 0.249, 3.9, 0.26, 18.0], "700 to 800": [4.1, 0.284, 1.7, 0.23, 5.2], "800 to 900": [4.3, 0.369, 1.8, 0.23, 3.7], "900 to 1000": [3.1, 0.219, 0.6, 0.13, 2.3], "1000 to 1100": [0.2, 0.057, 0.0, 0.05, 0.1]}}, "dielectric_response": {"method": "Perturbation theory in r²SCAN+rVV10 by our DFT code, on a shifted 2×2×2 mesh, with the ions' part from the harmonic modes at Γ. One soft mode can dominate that part in a cell, so these are medians over every cell.", "known_error": "These weren't themselves checked against measurements. In 356 oxide cells both constants were a median 2% above those of a method in VASP, whose static constant erred by about 25% against measured oxides. That one was 1.6 to 1.8 times too high for five of nine films with much La or Zr, and only 0.4 to 0.6 of the four highest measured constants, those of Nb₂O₅, SrTa₂O₆, LaLuO₃ and a bismuth borate.", "electronic_dielectric_constant": 4.99, "static_dielectric_constant": 25.8, "mean_born_charges_e": {"O": -2.61, "Ta": 6.54, "Ti": 5.18}}, "run_times": ["r²SCAN+rVV10 relaxation, perturbation theory with a field and Allen–Feldman sums in our DFT code, 6 runs (100 to 103 atoms): 554 to 689 s each on 16 vCPUs (AMD EPYC)."]}